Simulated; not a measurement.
{"property": "formation energy and charge levels of a defect in a 2D semiconductor or insulator", "host": "monolayer WSe₂ (2H) under 4% biaxial tension", "formula": "WSe2", "defect": "an adatom of Cu", "symbol": "Cu_ad", "series": ["Adatoms on monolayer WSe₂ under 4% biaxial tension, with what is put in changing", "Cu_ad in monolayer WSe₂, with the biaxial strain changing"], "method": "Plane-wave PAW DFT in our DFT code, on a free-standing monolayer that repeats only in its plane, with no symmetry and no vibrations. r²SCAN+rVV10 made 77 rough relaxations in a cell of 48 sites at one k-point, from different sites, remade bonds, random moves and net spins, and from the lowest neutral shapes among 120 relaxations in a learned potential. The search had no starts from the learned potential PET-MAD. In 3,051 other cases its starts gave a neutral form over 0.1 eV (4% of a typical gap) below the other first starts' in 1.0%, and such a form of another defect in 2.4%. That test covered only neutral states. r²SCAN+rVV10 relaxed the lowest few at each charge in the main cell of 108 sites at Γ, and HSE06, which has no dispersion here, relaxed the lowest few of those, and each charge's shape at the next. r²SCAN+rVV10 also tried HSE06's lowest. rev-vdW-DF2 relaxed only r²SCAN+rVV10's lowest, or failing that HSE06's. Each of these three functionals has its own lattice, which is strained and held. Forces were brought under 0.025 eV/Å. The charges from −2 to +2 were tried. The screened hybrid is a single point on HSE06's structure. It is r²SCAN with a share of exact exchange that follows the sheet's calculated screening, from 6% at short range to 100% at long range. Spin–orbit coupling is only in the values that name it, which are single points with any moment along the normal. Each listed charge's lowest state in the main cell was tested by our DFT code's search for lower electronic states. A charged cell is corrected to a lone defect by our own form of the dielectric-slab correction (after Komsa and others, Phys. Rev. X 4, 031044), with r²SCAN+rVV10's static polarisabilities and the far atoms' potentials.", "lab_check_and_known_error": "This kind missed its lab check for levels, sites and ionisation energies, and passed it for the type of doping. The levels were measured by tunnelling in Mo and W dichalcogenides on substrates, while these sheets are free, and are themselves uncertain by 0.1 to 0.35 eV. With spin–orbit shifts added, HSE06's one-electron levels missed 21 measured depths by 0.30 eV on average (14% of the gap, against a mark of 10%), mostly by being shallower, and ordered 87% of clearly different pairs rightly. Its charge transition levels missed 12 by 0.29 eV (15%), the screened hybrid's by 0.27 (14%), and both ordered only 55% rightly. HSE06 had the measured type of doping in 24 of 26 cases, and the site, shape or spin in 10 of 14, some of them measured on thicker crystals, and two hosts' ionisation energies missed by 3% on average. Before doubtful measurements were set aside those were 25 of 29, 10 of 15 and, for three hosts, 6%. No formation energy was checked against a measurement. In r²SCAN+rVV10, and mostly in Mo and W dichalcogenides, a cell about twice as large moved formation energies and levels by 0.02 eV on average (under 1% of the mean energy or gap), though a shallow carrier's can move by 0.2. In that functional VASP repeated 49 formation energies to 0.02 eV on average (0.7% of their mean size), and 99 levels to under 0.01 eV (0.3% of the gap). In 59 cases from across this kind, a search with three times the starts found an HSE06 state that was over 0.1 eV lower (4% of a typical gap) at 10 of 195 charges, by up to 0.85 eV, though at none in a Mo or W dichalcogenide.", "definitions": "A defect counts as named while its guests stay near their sites and no other atom leaves its own by most of a bond. Other defects of the same atoms, such as swaps, weren't searched in full. Charge transition levels are thermodynamic, between the lowest shapes and spins found at each charge, and include the weakly screened energy of charging a sheet in vacuum. Of the band gaps, only the screened hybrid's and G₀W₀'s have that energy too, so a level just beyond another method's edge (a negative depth) can be inside a free sheet's gap. The screened hybrid's depths can be a few tenths of an eV too large, as its gap is mostly wider than G₀W₀'s and lacks spin–orbit coupling. A substrate or a dielectric would narrow the gap, and make donors and acceptors shallower. A carrier spreads over the cell if its mean weight on the outer half of the atoms is over 60% of that on all. A charge that is only such a carrier isn't counted, and a method that doesn't hold a charge has no value for its levels. A defect that is positive at mid-gap acts as a donor, and one that is negative as an acceptor, while a neutral one may still be a deep trap. There two charges are given where a level lies within 0.1 eV, and a neutral defect's spread carrier counts as given up. The screening length is 2π times the in-plane polarisability. One-electron levels are Kohn–Sham eigenvalues above that method's valence band, aligned by the far atoms with no charge correction. They're among the ten bands on either side of the last filled one, less those that spread over the cell. Without spin or spin–orbit coupling each holds two electrons. HSE06's solid reservoirs have r²SCAN+rVV10's cells, which are scaled to its own minimum unless they hold layers, chains or molecules. In a limit that is rich in one of the host's elements, the monolayer sets the other's, and no further compound is considered. A method in which the monolayer is unstable against its elements has no such limits. Heights count from the bent sheet, and nearest atoms are in Å from the defect's middle, with z along the normal. Moments are Hirshfeld's. A small v is a vacancy.", "notes": ["At the charge +2, r²SCAN+rVV10 didn't hold a further hole at the defect.", "At the charge -1, r²SCAN+rVV10 didn't hold a further electron at the defect, though a run held it with the same atoms as another defect.", "At the charge -2, r²SCAN+rVV10 didn't hold a further electron at the defect."], "host_values": {"lattice_constants_Å": {"HSE06": [3.419], "r²SCAN+rVV10": [3.431], "rev-vdW-DF2": [3.437]}, "bonds_in_HSE06_Å": {"W–Se": [2.55]}, "band_gap_eV": {"HSE06": 1.49, "screened hybrid": 1.95, "r²SCAN+rVV10": 1.12, "rev-vdW-DF2": 1.09, "r²SCAN+rVV10 with spin–orbit coupling": 0.96}, "valence_band_from_the_vacuum_eV": {"HSE06": -5.59, "screened hybrid": -5.85, "r²SCAN+rVV10": -5.4, "rev-vdW-DF2": -5.42, "r²SCAN+rVV10 with spin–orbit coupling": -5.26}, "static_screening_length_in_r²SCAN+rVV10_Å": 47.7, "formation_energy_eV_per_formula_unit": {"HSE06": -1.8, "r²SCAN+rVV10": -1.48, "rev-vdW-DF2": -1.35}}, "formation_energy_when_neutral_eV": {"caution": "Some of these results are doubtful; see the notes after them.", "from fcc Cu": {"HSE06": 2.12, "r²SCAN+rVV10": 2.44, "rev-vdW-DF2": 2.38}, "notes_on_the_results": {"caution": ["A carrier spreads over the cell, so this value depends on the cell's size. In r²SCAN+rVV10 it moves by +0.22 eV from Γ to the zone's boundary."]}}, "energy_released_as_the_free_neutral_atom_joins_the_sheet_eV": {"HSE06": 0.96, "r²SCAN+rVV10": 1.7, "rev-vdW-DF2": 1.22}, "charge_with_the_Fermi_level_at_mid_gap": {"HSE06": "+1", "screened hybrid": "+1", "r²SCAN+rVV10": "+1", "rev-vdW-DF2": "+1"}, "charges_stable_within_the_gap": {"HSE06": [1, 0], "screened hybrid": [1, 0]}, "charge_transition_levels": [{"transition": "(+1/0)", "caution": "Some of these results are doubtful; see the notes after them.", "from_the_vacuum_eV": {"HSE06": -4.55, "screened hybrid": -4.59, "r²SCAN+rVV10": -4.67, "rev-vdW-DF2": -4.7, "r²SCAN+rVV10 with spin–orbit coupling": -4.67}, "above_the_valence_band_eV": {"HSE06": 1.04, "screened hybrid": 1.25, "r²SCAN+rVV10": 0.73, "rev-vdW-DF2": 0.73, "r²SCAN+rVV10 with spin–orbit coupling": 0.59}, "below_the_conduction_band_eV": {"HSE06": 0.45, "screened hybrid": 0.7, "r²SCAN+rVV10": 0.38, "rev-vdW-DF2": 0.37, "r²SCAN+rVV10 with spin–orbit coupling": 0.38}, "notes_on_the_results": {"caution": ["A carrier spreads over the cell, so this is a shallow, band-like level whose depth is mostly set by the cell's size, above all in the screened hybrid. In r²SCAN+rVV10 it moves by +0.22 eV from Γ to the zone's boundary."]}}], "agreement_of_the_methods": "HSE06, r²SCAN+rVV10 and rev-vdW-DF2 agree on the sign of the formation energy from the elements, and span 0.32 eV, or 13% of the largest. HSE06, screened hybrid, r²SCAN+rVV10 and rev-vdW-DF2 agree on its charge at mid-gap. From the vacuum, the 4 functionals' (+1/0) levels span 0.15 eV, or 10% of HSE06's gap.", "states": [{"charge": 1, "method": "HSE06", "net_spin_μB": 0, "structure": "One Cu lies 1.17 Å beyond the sheet's outer plane of atoms, in line with a site of W along the normal, with 3 Se at 2.38 Å and 1 W at 2.76 Å.", "Bader_charges_e": ["Cu +0.47"], "one_electron_levels_in_the_gap_eV": {"HSE06": [], "r²SCAN+rVV10 with spin–orbit coupling": []}, "charge_correction_eV": 0.75, "nearest_atoms": ["Cu 0.00 0.00 2.83", "Se 0.00 2.08 1.66", "Se 1.80 -1.04 1.66", "Se -1.80 -1.04 1.66", "W 0.00 0.00 0.06"]}, {"charge": 0, "method": "HSE06", "net_spin_μB": 1, "structure": "One Cu lies 1.15 Å beyond the sheet's outer plane of atoms, in line with a site of W along the normal, with 3 Se at 2.37 Å and 1 W at 2.74 Å.", "largest_moments_μB": ["W 0.22", "W 0.10", "W 0.10", "W 0.10", "W 0.09", "W 0.09", "W 0.09"], "Bader_charges_e": ["Cu +0.45"], "electrons_spread_over_the_cell": 1, "one_electron_levels_in_the_gap_eV": {"HSE06": [], "r²SCAN+rVV10 with spin–orbit coupling": []}, "nearest_atoms": ["Cu 0.00 0.00 2.80", "Se 0.00 2.08 1.65", "Se 1.80 -1.04 1.65", "Se -1.80 -1.04 1.65", "W 0.00 0.00 0.06"]}], "lowest_neutral_shapes_of_the_search": [{"method": "r²SCAN+rVV10, roughly, in the small cell", "above_the_lowest_eV": 0.0, "net_spin_μB": 1, "structure": "One Cu lies 1.05 Å beyond the sheet's outer plane of atoms, in line with a site of W along the normal, with 3 Se at 2.33 Å and 1 W at 2.66 Å."}, {"method": "r²SCAN+rVV10, roughly, in the small cell", "above_the_lowest_eV": 0.29, "net_spin_μB": 1, "structure": "One Cu lies 1.42 Å beyond the sheet's outer plane of atoms, in a hollow, with 3 Se at 2.44 Å."}], "run_times": ["r²SCAN+rVV10 single point in our DFT code (48 atoms): 34 s on 4 vCPUs (Intel Xeon).", "r²SCAN+rVV10 rough relaxations of the search, up to eight in turn, in our DFT code, 14 runs (49 atoms): 99 to 6,017 s each on 4 vCPUs (AMD EPYC 9755).", "relaxations with a learned potential, and not DFT (49 atoms): 9 s on one shared H100.", "r²SCAN+rVV10 single point in our DFT code, 4 runs (108 to 109 atoms): 76 to 227 s each on 16 vCPUs (AMD EPYC 9755, Intel Xeon, Intel Xeon 6975P-C).", "r²SCAN+rVV10 relaxation in our DFT code, 7 runs (109 atoms): 149 to 1,199 s each on 16 vCPUs (AMD EPYC 9755).", "HSE06 single point in our DFT code (108 atoms): 291 s on 16 vCPUs (AMD EPYC 9755).", "HSE06 relaxation in our DFT code, 2 runs (109 atoms): 15 to 19 s each on one H100.", "HSE06 search for a lower electronic state in our DFT code, 2 runs (109 atoms): 58 to 71 s each on one H100.", "r²SCAN+rVV10 search for a lower electronic state in our DFT code, 2 runs (109 atoms): 1,007 to 1,031 s each on 16 vCPUs (AMD EPYC 9755).", "screened hybrid single point in our DFT code (108 atoms): 25 s on one H100.", "screened hybrid single point with a search for a lower electronic state in our DFT code, 2 runs (109 atoms): 47 to 198 s each on one H100.", "rev-vdW-DF2 single point in our DFT code (108 atoms): 64 s on 16 vCPUs (Intel Xeon).", "rev-vdW-DF2 relaxation with a search for a lower electronic state in our DFT code, 2 runs (109 atoms): 152 to 590 s each on 16 vCPUs (AMD EPYC 9755).", "r²SCAN+rVV10 spin–orbit single point in our DFT code (108 atoms): 15 s on one H100.", "r²SCAN+rVV10 spin–orbit single point with a search for a lower electronic state in our DFT code, 2 runs (109 atoms): 24 to 75 s each on one H100."]}